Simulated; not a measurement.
{"formula": "Li2VO2(PO4)", "space_group": "Pna2_1", "property": "electric field gradients and quadrupole couplings", "method": {"name": "r²SCAN", "program": "dft", "known_error": "In our tests on 74 crystals, 83 quadrupole couplings of various elements lay typically 10% from the measured ones, and within 25% four times in five, though small ones can be far off."}, "notes": ["The gradients are for atoms at rest. Vzz is the tensor's principal value of largest size. A coupling is the size of eQVzz/h, for the isotope's tabulated quadrupole moment Q (Stone, IAEA, INDC(NDS)-0833, 2021). A site's number counts its element's sites in the structure's order.", "The remaining notes are on the crystal's structure and ground state.", "In a chromate or an alkali metal's vanadate, the gap in r²SCAN can be too wide, as four were by 15 to 23% in our tests."], "structure": {"cell": {"a": 10.295, "b": 4.63, "c": 8.52}, "sites": [["Li", "4a", 0.0885, 0.0262, 0], ["Li", "4a", 0.1317, 0.5343, 0.2976], ["V", "4a", 0.1094, 0.481, 0.6792], ["P", "4a", 0.2181, 0.0827, 0.4809], ["O", "4a", 0.0121, 0.2992, 0.1501], ["O", "4a", 0.0489, 0.2564, 0.8064], ["O", "4a", 0.0817, 0.232, 0.4894], ["O", "4a", 0.2125, 0.7361, 0.1182], ["O", "4a", 0.215, 0.757, 0.49], ["O", "4a", 0.221, 0.6876, 0.8236]], "relaxed_in": "r²SCAN", "starting_structure": "a calculated one from the Materials Project"}, "values": {"sites": {"Li1": {"Vzz_1e21_V_per_m2": -0.054, "asymmetry": 0.31, "isotope": "7Li", "quadrupole_coupling_size_MHz": 0.053, "highest_NQR_line_MHz": 0.027}, "Li2": {"Vzz_1e21_V_per_m2": 0.089, "asymmetry": 0.54, "isotope": "7Li", "quadrupole_coupling_size_MHz": 0.086, "highest_NQR_line_MHz": 0.045}, "V": {"Vzz_1e21_V_per_m2": -4.91, "asymmetry": 0.6, "Vzz_axis": "at 23° to its shortest bond (to O)", "isotope": "51V", "quadrupole_coupling_size_MHz": 6.18, "highest_NQR_line_MHz": 1.27}, "P": {"Vzz_1e21_V_per_m2": -2.74, "asymmetry": 0.34}, "O1": {"Vzz_1e21_V_per_m2": 4.47, "asymmetry": 0.8, "isotope": "17O", "quadrupole_coupling_size_MHz": 2.77, "highest_NQR_line_MHz": 0.757}, "O2": {"Vzz_1e21_V_per_m2": 3.95, "asymmetry": 0.66, "isotope": "17O", "quadrupole_coupling_size_MHz": 2.44, "highest_NQR_line_MHz": 0.683}, "O3": {"Vzz_1e21_V_per_m2": 7.37, "asymmetry": 0.74, "isotope": "17O", "quadrupole_coupling_size_MHz": 4.56, "highest_NQR_line_MHz": 1.26}, "O4": {"Vzz_1e21_V_per_m2": 7.35, "asymmetry": 0.47, "isotope": "17O", "quadrupole_coupling_size_MHz": 4.55, "highest_NQR_line_MHz": 1.31}, "O5": {"Vzz_1e21_V_per_m2": 8.4, "asymmetry": 0.05, "isotope": "17O", "quadrupole_coupling_size_MHz": 5.2, "highest_NQR_line_MHz": 1.56}, "O6": {"Vzz_1e21_V_per_m2": 9.07, "asymmetry": 0.33, "isotope": "17O", "quadrupole_coupling_size_MHz": 5.61, "highest_NQR_line_MHz": 1.65}}}, "ground_state": {"method": "r²SCAN", "program": "dft", "energy_above_hull_meV_per_atom": 4, "magnetic_order": "none"}, "notes_on_the_results": {"notes": ["By Löwdin's projections, V's d orbitals hold 3.24 electrons, and dxy + dx²−y² − (dxz + dyz)/2 − dz² is −0.18, with z along the axis of Vzz. These counts move charge from anions to cations, so they compare only between sites with like neighbours, and to about 0.03 electron. A positive imbalance makes Vzz more positive, but uneven p orbitals, which aren't counted, often outweigh it."]}, "run_times": {"this_property": ["r²SCAN single point with electric field gradients (40 atoms, 96 k-points): 17 s on 16 vCPUs (AMD EPYC).", "r²SCAN single point (40 atoms, 96 k-points): 27 s on 16 vCPUs (AMD EPYC).", "Together these used 12 vCPU-minutes."]}}